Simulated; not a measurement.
{"formula": "CsPF6", "space_group": "R-3", "property": "spin–orbit splittings at the band edges", "method": {"name": "r²SCAN with spin–orbit coupling", "program": "dft", "known_error": "In our tests on 11 semiconductors with no atom heavier than tellurium, r²SCAN's split-off energies were typically 5% under the measured ones (in Carrier and Wei, arXiv:cond-mat/0403409), while its gaps are usually too narrow, and its spin splittings have had only one test against measurement (Sakano et al., arXiv:1205.3005)."}, "notes": ["The bands, and so the gap, were made self-consistent with spin–orbit coupling, with no atom moved.", "The crystal has an inversion, which with time reversal keeps every level twofold, so no band's spins are split.", "Coordinates of k are in the reciprocal axes of the conventional cell.", "The remaining notes are on the crystal's structure and ground state.", "The gap of a halide in r²SCAN is typically 25 to 35% too narrow, by our tests."], "structure": {"cell": {"a": 7.555, "c": 7.81}, "sites": [["Cs", "3a", 0, 0, 0], ["P", "3b", 0, 0, 0.5], ["F", "18f", 0.0495, 0.194, 0.62]], "relaxed_in": "r²SCAN", "starting_structure": "a calculated one from the Alexandria database"}, "values": {"r²SCAN_gap_without_the_coupling_eV": 8.58, "r²SCAN_gap_with_the_coupling_eV": 8.58, "valence_top_at": "zone-boundary point k = (0.5, 0, 0.5)", "conduction_bottom_at": "Γ", "valence_spin_splitting_meV": 0, "valence_spin_splitting_coefficient_α_eV_Å": 0, "conduction_spin_splitting_meV": 0, "conduction_spin_splitting_coefficient_α_eV_Å": 0}, "ground_state": {"method": "r²SCAN", "program": "dft", "energy_above_hull_meV_per_atom": 0, "magnetic_order": "none"}, "notes_on_the_results": {"notes": ["Without the coupling, the valence edge at the zone-boundary point k = (0.5, 0, 0.5) has three levels within 93 meV. With it, the second pair of levels there lies 60 meV lower than the first, and the third 102 meV lower. The closest fit to one threefold level has a split-off energy of 33 meV. That doesn't count as a value, since unrelated levels can fit so small an energy by chance.", "Without the coupling, the conduction edge isn't a threefold level that lies clear of the other bands, so it gets no split-off energy."]}, "run_times": {"this_property": ["r²SCAN+SOC single point with band energies (8 atoms, 81 k-points, with a search for the band edges over many further k-points): 8 s on 16 vCPUs (Intel Xeon)."]}}